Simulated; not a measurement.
{"formula": "Nb3Cu2N", "space_group": "P4_132", "property": "optical response and colour of a metal", "method": {"name": "r²SCAN", "program": "dft", "known_error": "In our tests on 21 metals, its reflectance near 633 nm missed the measured one by 4 percentage points in the median, but by 19 to 28 in copper, TiN and AuAl₂, and in an earlier test by 38 in VN."}, "notes": ["The spectrum is that of independent particles, without local fields or spin–orbit coupling. The free electrons' damping isn't calculated, but taken as 0.1 eV. The transitions between bands are smeared by 0.1 eV, and their lifetimes, which would smooth peaks and dips, are left out.", "A reflectance is a flat surface's at normal incidence, and the colour is that of its mirror reflection in daylight. They and ε are means over polarisations. The film is free-standing and has that mean ε, and the sunlight is AM1.5G. The sphere is far smaller than the wavelength, and a value for a range is a mean over photon energy.", "r²SCAN puts the filled d bands of Cu too high, so any transitions from them begin too low, in a true metal by some tenths of an eV.", "The lowest plasmon is taken as the first energy at which ε₁ rises through zero with an ε₂ under 2, or under 5 if that zero is sharp. The strongest peak of energy loss can lie far higher. Over 8 eV ε₁ often grazes zero, so the plasmon can be many eV wide, and another zero could have counted. Its energy hasn't been tested against measurement."], "values": {"unscreened_plasma_energy_of_free_electrons_eV": 2.04, "lowest_plasmon_eV": 15.0, "interband_onset_eV": null, "reflectance_percent": {"450 nm": 56, "550 nm": 53, "633 nm": 56, "650 nm": 55}, "permittivity_at_633_nm": {"ε1": 2.5, "ε2": 25}, "interband_ε2": {"0.5 eV": 92, "0.75 eV": 53, "1 eV": 40, "1.25 eV": 31, "1.5 eV": 30, "2 eV": 25, "3 eV": 17, "5 eV": 8.9}, "colour_CIELAB": {"L*": 79, "a*": 2, "b*": -1, "C*": 2}, "sunlight_absorbed_by_an_opaque_piece_percent": 41, "daylight_through_a_10_nm_film_percent": 20, "absorption_of_a_small_sphere_in_water_um2_per_um3": {"400 to 700 nm": 12, "700 to 1350 nm": 4.7}, "mean_interband_ε2_from_800_to_2500_nm": 44}, "structure": {"cell": {"a": 6.889}, "sites": [["Nb", "12d", 0.125, 0.2069, 0.4569], ["Cu", "8c", 0.0721, 0.0721, 0.0721], ["N", "4a", 0.375, 0.375, 0.375]], "relaxed_in": "r²SCAN", "starting_structure": "a calculated one from the Alexandria database"}, "ground_state": {"method": "r²SCAN", "program": "dft", "energy_above_hull_meV_per_atom": 43, "magnetic_order": "none"}, "notes_on_the_results": {"notes": ["The mean ε₁ first rises through zero at 1.23 eV, but with an ε₂ of 31 that is too damped to count as a plasmon. The lowest zero that is sharp, or has little loss, is the plasmon at 15.00 eV.", "The mean ε₂ of the transitions between bands is already over 1 at 0.3 eV, the lowest energy that is looked at, so no onset is given. A clear window, in which it stays under 1 just above the plasmon, is looked for only where the plasmon lies under 5 eV.", "The absorption of a small sphere of it in water has no strong, clear peak between 0.5 and 5 eV, but rises to 56 μm² per μm³ by 5 eV. The sphere's plasmon needs ε₁ near −3.5 and a small ε₂."]}, "run_times": {"this_property": ["r²SCAN single point with independent-particle optics (24 atoms, 256 k-points, 330 bands, k·p interpolation between the k-points): 3.8 min on 4 vCPUs (Intel Xeon)."]}}